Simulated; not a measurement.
{"formula": "SrO", "space_group": "P6_3/mmc", "property": "refractive index and optical absorption", "method": {"name": "r²SCAN by independent particles, moved to HSE06's gap, without excitons, local fields, phonons or spin–orbit coupling", "program": "dft", "known_error": "In our tests on 54 crystals with direct gaps over 1.2 eV, it missed the refractive index measured below the gap by 3% on average, while Abbe numbers were about a quarter too high, and absorption near the edge was often only half the measured."}, "notes": ["The onsets share the error of HSE06's gap. In our tests on 150 semiconductors to which it gave 1 to 4 eV, HSE06 missed the measured gap by 0.3 eV on average, and was up to about 1 eV too narrow in ionic ones.", "The remaining notes are on the crystal's structure and ground state.", "The gap in r²SCAN is typically 20 to 30% too narrow, by our tests."], "values": {"refractive_index_at_long_wavelengths": 1.75, "electronic_permittivity": 3.07, "refractive_index_at_589_nm": 1.79, "refractive_index_at_589_nm_by_polarisation": {"across c": 1.8, "along c": 1.76}, "birefringence_at_long_wavelengths": 0.033, "birefringence_at_589_nm": 0.037, "abbe_number": 31, "onset_of_direct_absorption_at_1_per_μm_eV": 4.2, "onset_above_band_gap_eV": 0.2, "onset_of_direct_absorption_at_10_per_μm_eV": 5.3, "direct_absorption_at_589_nm_per_μm": 0, "efficiency_of_an_ideal_solar_cell_0.5_μm_thick_by_direct_absorption_percent": 0.0}, "measured": ["Measured on SrO (rocksalt, Fm-3m): electronic permittivity 3.46.", "Measured on SrO (NaCl type, Fm-3m): electronic permittivity 3.31.", "Measured on SrO (Fm-3m): refractive index 1.87 (at 589.3 nm, 293 K).", "Measured on SrO (Fm-3m): refractive index 1.87 (average index).", "Measured on SrO (Fm-3m): refractive index 1.871 (at 589 nm).", "Measured on SrO (Fm-3m): refractive index 1.802 (long-wavelength limit, n infinity).", "Measured on SrO (rock-salt, Fm-3m): refractive index 1.87 (at 589 nm).", "Measured on SrO (rock-salt, Fm-3m): refractive index 1.856 (at 656 nm)."], "structure": {"cell": {"a": 4.27, "c": 5.145}, "sites": [["Sr", "2c", "1/3", "2/3", 0.25], ["O", "2d", "1/3", "2/3", 0.75]], "relaxed_in": "r²SCAN", "starting_structure": "a calculated one from the Open Quantum Materials Database"}, "ground_state": {"method": "r²SCAN", "program": "dft", "energy_above_hull_meV_per_atom": 86, "magnetic_order": "none"}, "notes_on_the_results": {"notes": ["Every transition is moved up by 0.97 eV, which makes the least direct gap 4.00 eV, as in HSE06. That is also its band gap.", "The transition across r²SCAN's least direct gap, at Γ, is weak: its Kane energy 2|p|²/m is 0.94 eV, as a mean over polarisations (0.00 across c and 2.8 along c). The first transition at that point whose mean Kane energy is 1 eV or more lies 1.03 eV higher.", "Some polarisation reaches 1 per μm at 4.03 eV, and at 5.03 eV all of them do, a spread of 1.00 eV. By axis, it is first reached at 5.03 eV across c and 4.03 eV along c.", "Up to 11 eV, the mean ε₂, smoothed by 0.1 eV, has a peak of 3.6 at 6.5 eV.", "The remaining notes are on the crystal's structure and ground state.", "The crystal lies 86 meV per atom above another structure of this formula, a measured one (COD 7200689) in space group Fm-3m."]}, "run_times": {"this_property": ["HSE06 single point with band energies (4 atoms, 100 k-points, bands at 4 k-points): 6 s on 16 vCPUs (AMD EPYC).", "r²SCAN single point with independent-particle optics (4 atoms, 294 k-points, 43 bands, k·p interpolation between the k-points): 17 s on 4 vCPUs (AMD EPYC).", "r²SCAN single point with independent-particle optics (4 atoms, 294 k-points, 1 k-point for the optics, 19 empty bands): 4 s on 4 vCPUs (AMD EPYC).", "Together these used 3.0 vCPU-minutes."]}}